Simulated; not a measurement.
{"formula": "CsPuVCl6", "space_group": "P312", "property": "magnetic ground state among collinear orders", "method": {"name": "r²SCAN+U (U = 1 eV on Pu and 1 eV on V)", "program": "dft", "known_error": "On oxides and halides with a U in our tests, it told rightly whether a magnet has a net moment or is an antiferromagnet in 158 of 184, missed measured ordered moments by 0.3 μB on average, and gave an order to 10 of 11 that really have none."}, "notes": ["The moments are spins alone, and a site's is that within a sphere whose radius is about 0.4 of its atom's shortest bond.", "The values with spin–orbit coupling rest on a further run, with no atom moved and the spins started along c. All the others leave it out. A small change in an actinide's spin doesn't show that the coupling matters little.", "The moments on plutonium are the spins alone, without the orbital moment, which opposes the spin and is usually as large or larger. The real moments on plutonium, and their order, may be quite different, or they may vanish. With five 5f electrons plutonium's real moment is about 1 μB at most, and with six it is zero, so a larger spin here doesn't mean a larger real moment.", "In our tests on five chlorides and bromides, the gap in r²SCAN with a U was up to 1.5 eV too narrow."], "caution": "Some of these results are doubtful; see the notes after them.", "structure": {"cell": {"a": 6.812, "c": 7.841}, "sites": [["Cs", "1a", 0, 0, 0], ["Pu", "1d", "1/3", "2/3", 0.5], ["V", "1f", "2/3", "1/3", 0.5], ["Cl", "6l", 0.3772, 0.0248, 0.3118]], "relaxed_in": "r²SCAN+U (U = 1 eV on Pu and 1 eV on V)", "starting_structure": "a calculated one from the Alexandria database"}, "values": {"magnetic_order": "antiferromagnetic", "kind_of_order_is_decided_in_this_method": true, "net_moment_μB_per_formula_unit": 0.0, "site_moments_μB": {"Pu": [4.72, -4.72], "V": [2.51, -2.51]}, "with_spin_orbit": {"sizes_of_spin_moments_μB": {"Pu": 4.56, "V": 2.51}}, "without_it_on_the_same_k_points": {"sizes_of_spin_moments_μB": {"Pu": 4.72, "V": 2.51}}, "list_of_orders": [{"order": "the ground state's order (spins opposed in none of the Pu–V pairs at 3.92 Å, all at 3.94 Å and all of the Pu–Pu pairs at 7.83 Å)", "energy_meV_per_magnetic_atom": -1.4}, {"order": "spins opposed in none of the Pu–V pairs at 3.92 Å, all at 3.94 Å and none of the Pu–Pu pairs at 7.83 Å", "energy_meV_per_magnetic_atom": -1.4}, {"order": "spins opposed in none of the Pu–V pairs at 3.92 Å, half at 3.94 Å and all of the Pu–Pu pairs at 7.83 Å", "energy_meV_per_magnetic_atom": -0.7}, {"order": "parallel spins", "energy_meV_per_magnetic_atom": 0}, {"order": "spins opposed in all of the Pu–V pairs at 3.92 Å, all at 3.94 Å and all of the Pu–Pu pairs at 7.83 Å", "energy_meV_per_magnetic_atom": 0.4}, {"order": "Pu opposed to V (spins opposed in all of the Pu–V pairs at 3.92 Å, all at 3.94 Å and none of the Pu–Pu pairs at 7.83 Å)", "energy_meV_per_magnetic_atom": 0.4}]}, "ground_state": {"method": "r²SCAN+U", "program": "dft", "energy_above_hull_meV_per_atom": 42}, "notes_on_the_results": {"notes": ["By their coarse meshes of k-points, the list's energies can be several meV off.", "Spins are opposed in 2/3 of the Pu–V pairs at 3.93 Å. The spins form (101) layers 1.6 to 3.1 Å apart, two up and two down.", "This is the lowest state found from 12 collinear starts. The list's distances and energies, per Pu or V atom, are from rougher runs with fewer k-points, on the structure relaxed from parallel spins. With the two compared states relaxed and with the full k-points, this state lies 1.8 meV per Pu or V atom below parallel spins. The list leaves out further states, from −0.7 up.", "An order of the f orbitals strains the crystal by up to 0.2% and shifts atoms by up to 0.02 Å, which is averaged out in the structure that is given.", "The electrons with a U may settle in several states, and this is the lowest that a search found in this cell. The orbitals with a U have less symmetry than the starting structure, and the atoms were free to follow. A run that starts from free atoms' orbitals, with high parallel spins, ends instead in another insulating state. That lies 14 meV per atom above the lowest state that a search of the orbitals finds, with both on a starting guess that a learned potential had relaxed and DFT hadn't."]}}